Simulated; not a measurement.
{"formula": "CuS2F", "space_group": "C222_1", "property": "optical response and colour of a metal", "method": {"name": "r²SCAN+rVV10", "program": "dft", "known_error": "In our tests on 21 metals, its reflectance near 633 nm missed the measured one by 4 percentage points in the median, but by 19 to 28 in copper, TiN and AuAl₂, and in an earlier test by 38 in VN."}, "notes": ["The spectrum is that of independent particles, without local fields or spin–orbit coupling. The free electrons' damping isn't calculated, but taken as 0.1 eV. The transitions between bands are smeared by 0.1 eV, and their lifetimes, which would smooth peaks and dips, are left out.", "A reflectance is a flat surface's at normal incidence, and the colour is that of its mirror reflection in daylight. They and ε are means over polarisations. The film is free-standing and has that mean ε, and the sunlight is AM1.5G. The sphere is far smaller than the wavelength, and a value for a range is a mean over photon energy. The dip is the lowest clear local minimum from 390 to 750 nm, and its place is only rough.", "r²SCAN+rVV10 puts the filled d bands of Cu too high, so any transitions from them begin too low, in a true metal by some tenths of an eV.", "The lowest plasmon is taken as the first energy at which ε₁ rises through zero with an ε₂ under 2, or under 5 if that zero is sharp. The strongest peak of energy loss can lie far higher. Over 8 eV ε₁ often grazes zero, so the plasmon can be many eV wide, and another zero could have counted. Its energy hasn't been tested against measurement."], "caution": "The crystal's structure or ground state is in some doubt; see the notes after the results.", "structure": {"cell": {"a": 7.384, "b": 6.614, "c": 5.152}, "sites": [["Cu", "4a", 0.1818, 0, 0], ["S", "8c", 0.1278, 0.3584, 0.7884], ["F", "4b", 0, 0.0987, 0.25]], "relaxed_in": "r²SCAN+rVV10", "starting_structure": "a calculated one from the Alexandria database"}, "values": {"unscreened_plasma_energy_of_free_electrons_eV": 2.08, "least_unscreened_plasma_energy_over_polarisations_eV": 1.61, "polarisation_of_plasmon_and_onset": "along b", "lowest_plasmon_eV": 18.86, "interband_onset_eV": null, "reflectance_percent": {"450 nm": 50, "550 nm": 53, "633 nm": 49, "650 nm": 49}, "permittivity_at_633_nm": {"ε1": 0.95, "ε2": 15}, "dip_in_reflectance": {"wavelength_nm": 670, "reflectance_percent": 48}, "interband_ε2": {"0.5 eV": 7.1, "0.75 eV": 12, "1 eV": 17, "1.25 eV": 22, "1.5 eV": 23, "2 eV": 15, "3 eV": 2.9, "5 eV": 2.4}, "colour_CIELAB": {"L*": 77, "a*": -3, "b*": 2, "C*": 4}, "sunlight_absorbed_by_an_opaque_piece_percent": 50, "daylight_through_a_10_nm_film_percent": 34, "width_of_hyperbolic_range_eV": 0.0, "absorption_of_a_small_sphere_in_water_um2_per_um3": {"400 to 700 nm": 38, "700 to 1350 nm": 6.7}, "mean_interband_ε2_from_800_to_2500_nm": 17}, "ground_state": {"method": "r²SCAN+rVV10", "program": "dft", "energy_above_hull_meV_per_atom": 36, "magnetic_order": "none"}, "notes_on_the_results": {"notes": ["The free electrons' plasma energy is 2.08 eV (1.6 along a, 2.5 along b and 2.0 along c). The plasmon is given for light polarised along b, where the crystal conducts best. That polarisation's ε₁ first rises through zero at 0.58 eV, but with an ε₂ of 13 that is too damped to count as a plasmon. The lowest zero that is sharp, or has little loss, is the plasmon at 18.86 eV. By axis, the lowest plasmons are: 3.51 eV (a zero at 0.31 eV is too damped) along a, none under 8 eV (a zero at 0.58 eV is too damped) along b and 4.06 eV (a zero at 0.41 eV is too damped) along c.", "Up to 8 eV, the mean ε₂ of the transitions between bands has local peaks of 24 at 1.4 eV and 2.4 at 5.1 eV. For light polarised along b, the ε₂ of the transitions between bands is already over 1 at 0.3 eV, the lowest energy that is looked at, so no onset is given. A clear window, in which it stays under 1 just above the plasmon, is looked for only where the plasmon lies under 5 eV.", "At 633 nm, by axis, ε is 7.6 + 26i along a, −1.5 + 8.3i along b and −3.3 + 9.9i along c. Depending on the polarisation, it reflects 54% along a, 43% along b and 50% along c, a contrast of 11 points.", "Between 0.5 and 5 eV, a small sphere of it in water absorbs with its most prominent peak at 3.06 eV, where its cross-section for each volume is 108 μm² per μm³ and ε is −3.3 + 1.5i for the polarisation that absorbs most. The sphere's plasmon needs ε₁ near −3.5 and a small ε₂.", "From 1.42 eV to 2.10 eV, ε₁ is negative for one polarisation and positive for another, and that is the widest of several such stretches. But to count as hyperbolic it has to be larger in size than ε₂ in both, and no such range is 0.05 eV wide. Within that stretch it comes nearest at 1.78 eV, where ε is 7.1 + 19i along a, −1.9 + 8.0i along b and −4.5 + 12i along c.", "The remaining notes are on the crystal's structure and ground state.", "The crystal's strongest bonds, judged by their lengths, formed layers before its relaxation, and now form a three-dimensional network."]}, "run_times": {"this_property": ["r²SCAN+rVV10 single point with independent-particle optics (8 atoms, 504 k-points, 39 empty bands): 13 min on 4 vCPUs (AMD EPYC)."]}}